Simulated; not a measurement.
{"formula": "Ba4B11O20F", "space_group": "Cmc2_1", "property": "band gap under pressure", "method": {"name": "r²SCAN, from cells of slightly less and more volume with the shape and atoms relaxed, at 0 K", "program": "dft", "known_error": "In our tests of r²SCAN on nine mostly stiff crystals without moments, the gap's dE/d ln V was on average 1.0 eV from the measured one and its dE/dP 7 meV per GPa, though a soft crystal's error per GPa can be many times that."}, "notes": ["The remaining notes are on the crystal's structure and ground state.", "The gap in r²SCAN is typically 20 to 30% too narrow, by our tests."], "caution": "Some of these results are doubtful; see the notes after them.", "structure": {"cell": {"a": 18.841, "b": 10.727, "c": 8.648}, "sites": [["Ba", "4a", 0, 0.0845, 0], ["Ba", "4a", 0, 0.3283, 0.3689], ["Ba", "8b", 0.1728, 0.2519, 0.7037], ["B", "4a", 0, 0.3279, 0.7795], ["B", "8b", 0.0652, 0.4167, 0.0112], ["B", "8b", 0.148, 0.2536, 0.1033], ["B", "8b", 0.1627, 0.0993, 0.3143], ["B", "8b", 0.1798, 0.032, 0.0493], ["B", "8b", 0.19, 0.4671, 0.0295], ["O", "4a", 0, 0.2421, 0.6663], ["O", "4a", 0, 0.4761, 0.0544], ["O", "8b", 0.063, 0.369, 0.8481], ["O", "8b", 0.08, 0.3129, 0.1144], ["O", "8b", 0.1224, 0.4878, 0.5188], ["O", "8b", 0.1425, 0.1435, 0.0029], ["O", "8b", 0.1535, 0.0794, 0.4688], ["O", "8b", 0.1652, 0.0014, 0.214], ["O", "8b", 0.1713, 0.2185, 0.262], ["O", "8b", 0.203, 0.3409, 0.0395], ["O", "8b", 0.2434, 0.4471, 0.5291], ["F", "4a", 0, 0.0888, 0.2957]], "relaxed_in": "r²SCAN", "starting_structure": "a measured one from the Crystallography Open Database"}, "values": {"gap_slope_with_pressure_meV_per_GPa": 68.5, "gap_slope_with_log_volume_eV": -4.22, "least_direct_gap_slope_with_log_volume_eV": -4.3, "hydrostatic_bulk_modulus_GPa": 61.6}, "ground_state": {"method": "r²SCAN", "program": "dft", "energy_above_hull_meV_per_atom": 0, "band_gap_eV": 5.59, "magnetic_order": "none"}, "notes_on_the_results": {"notes": ["With 2% less and more volume (steps of 0.02 in ln V), and the shape and atoms relaxed, the pressure changes by +1.30 and −1.17 GPa, which is a bulk modulus of 61.6 GPa. Each 1% of volume changes a by 0.25%, b by 0.39% and c by 0.36%.", "The r²SCAN gap changes by +82 meV when squeezed and by −87 meV when stretched, so dE/d ln V is −4.22 eV and dE/dP is 68.5 meV per GPa.", "The least direct gap changes by +86 meV when squeezed and by −86 meV when stretched, so its dE/d ln V is −4.30 eV and its dE/dP is 69.8 meV per GPa.", "Its elastic constants didn't settle whether the structure is mechanically stable, and these results are for it with its symmetry kept."]}, "run_times": {"this_property": ["r²SCAN relaxation in a fixed cell, 6 runs (72 atoms, 48 k-points): from 74 s (5 steps) to 2.0 min (7 steps) on 16 vCPUs, summing to 10 min.", "r²SCAN single point with band energies, 3 runs (72 atoms, 16 k-points, bands at 26 k-points): 39 to 49 s each on 16 vCPUs (AMD EPYC), summing to 2.2 min.", "Together these used 3.3 vCPU-hours."]}}